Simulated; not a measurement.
{"material": "amorphous SiO₂/largely crystalline HfO₂ with an oxide layer of 50% Nb and 50% Sc", "family": "dipole layers between amorphous silica and largely crystalline hafnia", "design": {"dopant": "Sc", "codopant": "Nb", "share": 50}, "added_cations_1e14_per_cm2": {"Nb": 3.63, "Sc": 3.63}, "method": "Learned potentials made this structure. NEP89 quenched the two films, and PET-MAD relaxed them, and then, with every mass set to 25 u, melted the middle of the stack at 5000 K, held it at 3200 K for 4.5 ps, cooled it to 1400 K in 9 ps and then to 100 K, and relaxed it. r²SCAN at 500 eV (PAW, Γ point, dipole correction) then relaxed it for up to 12 steps, towards 0.12 eV/Å. Atoms tagged 0 stayed where the potentials put them, and those tagged 2 moved as one body. The undoped stacks' and crystalline oxides' values were calculated beforehand in the DFT code, with the same PAW files. A threshold shift is the vacuum step of a blank, which is the same stack with a layer of HfO₂, less this stack's.", "check_against_measurements": "This method missed its check: for six elements, differences between mean shifts were 0.32 V off, where 0.25 was allowed and predicting no change gives 0.44. That supports a large change's direction, and not its size. The other quantities are unchecked. No measured shift was compared for Nb. Measured with Sc alone, in other stacks: −0.05 V for a whole film of its oxide, with fixed charge taken out (Adachi et al., ECS Transactions 11(4), 157, 2007).", "limits": "There is no silicon channel, gate metal or fixed charge, and the layer was put at the interface by hand. The potentials have no explicit long-range electrostatics. PET-MAD's energies favour large dipoles more than r²SCAN's do, so it probably exaggerates differences between layers. The slab's free faces can set its gap. The melt's height is fixed by an assumed volume for each oxide, which the added thickness mostly repeats.", "note": "This is one small glass. Its step scatters from glass to glass by 0.6 to 1.2 V, depending on the layer, so only the mean of many is a prediction. A state's shares are as the DFT code divides it among the atoms, and another division would give other shares.", "zero_of_the_shifts": "The blank only adds HfO₂ to HfO₂, which should shift nothing, yet its vacuum step lies 0.26 ± 0.05 V from that of the stack with no layer, for an unknown cause. So the zero of these shifts is unsure by about that much, and those from the blank were mostly more negative than the measured ones. This layer's mean shift is negative from the blank and positive from the stack with no layer, so the calculation doesn't show which way it moves a threshold.", "threshold_shift_of_all_cells_V": {"mean": -0.1, "standard_error": 0.065, "cells": 128, "mean_from_the_stack_with_no_layer": 0.164}, "r2SCAN": {"vacuum_step_hafnia_less_silica_eV": -1.534, "slab_gap_eV": 3.591, "highest_filled_state_shares": {"O": 0.95, "Si": 0.0, "Hf": 0.05, "Nb": 0.0, "Sc": 0.0}, "lowest_empty_state_shares": {"O": 0.31, "Si": 0.0, "Hf": 0.04, "Nb": 0.61, "Sc": 0.03}, "threshold_shift_V": -0.256, "largest_force_left_eV_per_angstrom": 0.101, "dopants": {"Nb": {"effective_coordination_number": 4.72, "oxygen_bond_angstrom": 1.924, "share_of_its_oxygens_on_Si": 0.18, "share_of_its_oxygens_on_Hf": 0.47}, "Sc": {"effective_coordination_number": 4.82, "oxygen_bond_angstrom": 2.065, "share_of_its_oxygens_on_Si": 0.39, "share_of_its_oxygens_on_Hf": 0.44}}, "Si_O_Si_bridges": 43, "oxygens_on_one_Si": 11, "O_O_bonds": 0}, "structure_from_the_learned_potentials": {"cell_angstrom": [10.5, 10.5, 29.0], "elements": "O O Si O Si O Si O O O O Si O Si O O Si O O O O O O Si O O O O Si O O O Si Si Si O O Si O O Si O Si O O Si Si O O Si O Si Si O Si Si O O O O O O O O O O O Si O O Si Si Hf O O Hf O Hf Hf O O O O O O Hf O Hf O O O O O Hf Hf O Hf Hf O O Hf Hf O O Hf Hf Hf O O Hf O Hf O O O O O O Hf Hf O O O Hf O Hf O O O O O O O O O O O O Hf O O O Hf Hf Nb O O O Sc O O O O O O O Nb O O O Nb O Sc Sc O Sc O Nb", "tags": "111000110001001010101111110011110111101001001100010100001011100110110101222222112212222211212222122111211211212111222212121211211121111121121121111111111111111111111111", "positions_angstrom": [[6.948, 2.579, 10.052], [3.178, 5.736, 9.87], [9.88, 4.123, 11.805], [10.055, 2.446, 8.838], [4.059, 4.326, 5.888], [10.076, 6.903, 7.679], [2.359, 6.85, 10.72], [8.618, 3.078, 11.962], [9.13, 8.247, 5.801], [6.52, 6.773, 7.643], [8.006, 0.011, 5.733], [4.565, 8.875, 10.534], [5.602, 4.932, 5.822], [1.937, 6.441, 5.58], [1.29, 7.459, 9.63], [5.473, 0.71, 6.47], [7.949, 6.227, 10.701], [7.048, 4.171, 7.875], [7.832, 9.272, 12.894], [9.766, 10.467, 7.586], [8.811, 0.791, 10.207], [5.433, 7.964, 9.547], [3.836, 9.984, 9.595], [3.18, 0.938, 9.406], [4.817, 3.834, 9.369], [0.04, 4.471, 13.244], [3.003, 5.303, 5.042], [2.064, 6.485, 7.205], [9.499, 6.948, 16.654], [9.355, 5.424, 10.965], [2.071, 3.519, 9.089], [9.935, 0.208, 14.65], [3.913, 1.186, 6.314], [8.036, 7.671, 13.187], [6.411, 3.92, 9.354], [5.631, 9.38, 11.627], [1.669, 6.304, 12.052], [9.46, 9.825, 6.096], [6.842, 5.194, 10.216], [7.665, 1.368, 7.927], [1.809, 9.397, 5.837], [8.033, 7.509, 9.67], [6.841, 5.403, 6.819], [6.835, 9.361, 7.846], [9.606, 7.355, 13.26], [0.933, 2.571, 9.69], [6.793, 7.977, 8.701], [0.389, 10.054, 5.312], [3.007, 0.001, 5.605], [6.345, 10.258, 12.794], [3.948, 2.685, 5.596], [3.387, 4.442, 8.948], [1.074, 7.456, 8.04], [0.328, 6.162, 5.275], [9.141, 1.09, 8.602], [9.542, 6.713, 6.153], [2.966, 2.728, 12.967], [3.537, 4.511, 7.368], [3.929, 1.808, 10.591], [7.172, 1.109, 12.307], [0.527, 3.248, 11.09], [3.166, 1.264, 7.76], [1.465, 8.93, 7.4], [1.595, 1.087, 9.797], [3.397, 8.0, 11.199], [2.218, 7.992, 5.075], [10.293, 5.946, 15.661], [7.928, 1.852, 11.093], [8.254, 5.712, 6.04], [4.733, 0.759, 12.917], [6.946, 0.243, 6.976], [4.231, 2.142, 12.166], [9.822, 8.874, 23.521], [2.818, 2.376, 21.952], [8.067, 4.78, 23.948], [8.07, 0.966, 22.432], [9.816, 2.378, 21.949], [4.569, 0.966, 22.436], [4.423, 5.313, 18.365], [8.16, 0.34, 16.649], [2.818, 7.624, 21.936], [1.07, 10.018, 23.953], [0.86, 8.744, 19.621], [8.073, 10.022, 23.953], [9.82, 5.097, 22.133], [6.32, 8.875, 23.525], [6.318, 10.351, 22.143], [1.071, 6.212, 22.416], [6.686, 4.952, 14.51], [2.903, 4.07, 17.837], [4.566, 10.022, 23.958], [1.897, 9.165, 16.963], [9.825, 7.624, 21.933], [2.82, 3.63, 23.534], [6.319, 3.633, 23.529], [8.067, 2.336, 23.905], [2.703, 2.734, 19.641], [9.818, 3.631, 23.531], [9.821, 10.351, 22.137], [5.703, 4.779, 16.961], [4.668, 0.274, 18.615], [0.787, 6.498, 13.847], [4.571, 2.334, 23.909], [0.801, 3.59, 19.035], [6.495, 7.638, 19.708], [1.07, 0.965, 22.431], [9.724, 2.497, 19.738], [8.307, 2.541, 14.785], [1.069, 7.576, 23.891], [9.843, 7.327, 19.79], [1.07, 4.774, 23.949], [1.154, 4.772, 17.046], [5.497, 3.191, 12.431], [3.422, 9.196, 19.037], [6.32, 5.098, 22.128], [8.072, 7.582, 23.887], [6.315, 2.377, 21.949], [2.821, 5.095, 22.135], [2.593, 7.571, 19.852], [8.07, 6.215, 22.414], [2.824, 6.633, 18.032], [4.571, 4.779, 23.949], [8.041, 6.451, 20.309], [2.819, 8.873, 23.523], [1.267, 1.318, 20.28], [7.911, 0.029, 18.642], [1.065, 2.331, 23.906], [4.555, 6.589, 20.206], [7.966, 6.533, 16.968], [8.397, 8.575, 19.018], [6.322, 7.628, 21.935], [1.075, 6.293, 20.35], [9.056, 2.599, 17.714], [2.878, 1.306, 18.265], [2.051, 5.111, 15.131], [7.899, 1.179, 20.347], [4.573, 7.581, 23.887], [6.149, 9.568, 19.379], [6.412, 2.723, 19.929], [2.819, 10.349, 22.14], [5.578, 7.15, 17.951], [4.656, 3.837, 19.722], [4.57, 6.214, 22.414], [1.255, 10.464, 18.569], [6.647, 3.184, 13.997], [0.492, 0.701, 16.825], [7.398, 7.571, 14.685], [6.306, 1.487, 18.328], [1.608, 3.468, 14.152], [2.465, 0.461, 14.818], [7.332, 6.737, 12.104], [4.636, 10.043, 16.702], [1.532, 8.262, 14.426], [9.654, 8.487, 16.19], [0.522, 3.168, 15.925], [9.836, 0.503, 19.026], [1.092, 9.862, 15.332], [4.75, 7.152, 15.554], [5.462, 2.443, 15.117], [8.103, 3.688, 19.91], [6.315, 6.273, 15.962], [10.337, 6.416, 18.007], [3.763, 8.229, 16.95], [8.237, 9.59, 15.092], [4.514, 1.343, 20.34], [4.525, 0.635, 15.0], [6.255, 10.194, 14.444], [9.497, 1.834, 16.138]]}, "structure_after_r2SCAN": {"cell_angstrom": [10.5, 10.5, 29.0], "elements": "O O Si O Si O Si O O O O Si O Si O O Si O O O O O O Si O O O O Si O O O Si Si Si O O Si O O Si O Si O O Si Si O O Si O Si Si O Si Si O O O O O O O O O O O Si O O Si Si Hf O O Hf O Hf Hf O O O O O O Hf O Hf O O O O O Hf Hf O Hf Hf O O Hf Hf O O Hf Hf Hf O O Hf O Hf O O O O O O Hf Hf O O O Hf O Hf O O O O O O O O O O O O Hf O O O Hf Hf Nb O O O Sc O O O O O O O Nb O O O Nb O Sc Sc O Sc O Nb", "tags": "111000110001001010101111110011110111101001001100010100001011100110110101222222112212222211212222122111211211212111222212121211211121111121121121111111111111111111111111", "positions_angstrom": [[6.905, 2.582, 10.031], [3.089, 5.689, 9.911], [9.848, 4.127, 11.771], [10.055, 2.446, 8.838], [4.059, 4.326, 5.888], [10.076, 6.903, 7.679], [2.301, 6.843, 10.735], [8.636, 3.045, 11.888], [9.13, 8.247, 5.801], [6.52, 6.773, 7.643], [8.006, 0.011, 5.733], [4.514, 8.863, 10.508], [5.602, 4.932, 5.822], [1.937, 6.441, 5.58], [1.265, 7.466, 9.631], [5.473, 0.71, 6.47], [7.928, 6.246, 10.695], [7.048, 4.171, 7.875], [7.696, 9.342, 12.892], [9.766, 10.467, 7.586], [8.779, 0.779, 10.196], [5.424, 7.975, 9.539], [3.775, 9.974, 9.586], [3.13, 0.927, 9.386], [4.802, 3.868, 9.372], [-0.056, 4.502, 13.234], [3.003, 5.303, 5.042], [2.064, 6.485, 7.205], [9.212, 7.093, 16.605], [9.329, 5.445, 10.961], [2.057, 3.492, 9.038], [9.663, 0.352, 14.606], [3.913, 1.186, 6.314], [7.919, 7.742, 13.164], [6.394, 3.934, 9.348], [5.521, 9.402, 11.628], [1.583, 6.38, 12.089], [9.46, 9.825, 6.096], [6.831, 5.204, 10.212], [7.665, 1.368, 7.927], [1.809, 9.397, 5.837], [8.033, 7.522, 9.664], [6.841, 5.403, 6.819], [6.835, 9.361, 7.846], [9.489, 7.437, 13.265], [0.924, 2.578, 9.687], [6.793, 7.977, 8.701], [0.389, 10.054, 5.312], [3.007, 0.001, 5.605], [6.202, 10.328, 12.761], [3.948, 2.685, 5.596], [3.361, 4.435, 8.946], [1.074, 7.456, 8.04], [0.328, 6.162, 5.275], [9.141, 1.09, 8.602], [9.542, 6.713, 6.153], [2.827, 2.793, 12.922], [3.537, 4.511, 7.368], [3.857, 1.849, 10.539], [7.042, 1.14, 12.242], [0.547, 3.309, 11.069], [3.166, 1.264, 7.76], [1.465, 8.93, 7.4], [1.552, 1.078, 9.799], [3.374, 7.965, 11.184], [2.218, 7.992, 5.075], [10.023, 6.056, 15.648], [7.881, 1.845, 11.068], [8.254, 5.712, 6.04], [4.581, 0.826, 12.847], [6.946, 0.243, 6.976], [4.088, 2.211, 12.109], [9.464, 9.261, 23.474], [2.461, 2.763, 21.905], [7.71, 5.167, 23.9], [7.713, 1.353, 22.385], [9.459, 2.766, 21.902], [4.212, 1.353, 22.388], [4.106, 5.647, 18.364], [7.852, 0.49, 16.59], [2.461, 8.011, 21.889], [0.712, 10.405, 23.906], [0.492, 9.044, 19.551], [7.716, 10.41, 23.906], [9.463, 5.484, 22.086], [5.963, 9.262, 23.478], [5.961, 10.738, 22.096], [0.714, 6.599, 22.368], [6.32, 5.116, 14.508], [2.571, 4.409, 17.894], [4.209, 10.409, 23.911], [1.629, 9.433, 16.961], [9.468, 8.012, 21.886], [2.463, 4.017, 23.487], [5.962, 4.02, 23.482], [7.71, 2.724, 23.858], [2.421, 3.036, 19.608], [9.461, 4.018, 23.484], [9.464, 10.738, 22.09], [5.35, 5.039, 16.955], [4.321, 0.601, 18.542], [0.664, 6.565, 13.86], [4.214, 2.722, 23.862], [0.4, 3.854, 18.874], [6.155, 7.991, 19.663], [0.713, 1.352, 22.384], [9.371, 2.784, 19.68], [7.984, 2.687, 14.708], [0.712, 7.963, 23.844], [9.496, 7.628, 19.723], [0.713, 5.161, 23.902], [0.775, 4.891, 17.037], [5.347, 3.266, 12.382], [3.022, 9.618, 19.095], [5.962, 5.485, 22.08], [7.715, 7.969, 23.84], [5.958, 2.764, 21.902], [2.464, 5.482, 22.088], [2.25, 7.925, 19.803], [7.713, 6.602, 22.366], [2.562, 6.997, 18.009], [4.214, 5.166, 23.902], [7.687, 6.794, 20.273], [2.462, 9.26, 23.476], [0.928, 1.684, 20.236], [7.582, 0.347, 18.59], [0.708, 2.718, 23.859], [4.216, 6.954, 20.171], [7.671, 6.719, 16.939], [8.04, 8.888, 18.956], [5.964, 8.014, 21.888], [0.738, 6.638, 20.313], [8.678, 2.747, 17.636], [2.542, 1.648, 18.187], [1.817, 5.175, 15.123], [7.556, 1.529, 20.3], [4.216, 7.968, 23.84], [5.797, 9.91, 19.336], [6.091, 3.059, 19.861], [2.462, 10.736, 22.093], [5.286, 7.45, 17.9], [4.356, 4.198, 19.727], [4.213, 6.6, 22.367], [0.948, 10.764, 18.553], [6.308, 3.347, 14.039], [0.138, 0.832, 16.787], [7.21, 7.64, 14.63], [5.969, 1.806, 18.271], [1.466, 3.491, 14.174], [2.161, 0.64, 14.767], [7.275, 6.775, 12.072], [4.335, 10.285, 16.67], [1.347, 8.342, 14.538], [9.408, 8.624, 16.134], [0.233, 3.271, 15.899], [9.508, 0.777, 19.03], [0.811, 9.999, 15.31], [4.51, 7.432, 15.468], [5.092, 2.577, 15.115], [7.774, 4.019, 19.795], [6.023, 6.481, 15.922], [10.015, 6.625, 17.988], [3.476, 8.466, 16.85], [7.994, 9.704, 15.06], [4.13, 1.708, 20.268], [4.261, 0.74, 14.892], [6.047, 10.288, 14.408], [9.18, 1.988, 16.069]]}, "run_times": ["melt and quench of 2 cells with the learned potential PET-MAD, 64 runs (168 atoms): 2,104 to 5,550 s each on 4 vCPUs (AMD EPYC, Intel Xeon).", "r²SCAN relaxation, 128 runs (168 atoms): 101 to 1,248 s each on 16 vCPUs (AMD EPYC, Intel Xeon).", "HSE06 single point, 4 runs (168 atoms): 422 to 907 s each on 16 vCPUs (AMD EPYC, Intel Xeon)."]}